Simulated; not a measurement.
{"formula": "BaCuAl3", "space_group": "I4mm", "property": "relaxed structure and formation energy", "method": {"name": "r²SCAN", "program": "dft", "known_error": "On alloys and other crystals with few anions or none in our tests, it missed measured formation enthalpies by 0.05 eV per atom and volumes by 1.5% on average. Its competing phases and elements may have used any of our builds. Put on one zero, their energies agreed within 0.13 meV per atom in nine of ten, but about one magnetic run in fifty ended in another state."}, "notes": ["A learned potential took the relaxation's first steps, and DFT finished it. No distortion of lower symmetry was looked for, except any that an order of spins or orbitals brings, so the crystal may be unstable against one.", "The hull is built from a list of measured and predicted phases of these elements, in the same method. Most of those were relaxed by a learned potential and then loosely by DFT, which in a few left the potential's cell as it was.", "In our tests the cohesive energies of 22 transition metals missed by 0.4 eV per atom on average, and a compound carries its elements' errors in proportion.", "The states at the Fermi level are averaged over about 0.1 eV.", "A label such as Al1 counts that element's sites, in the structure's order.", "The formation energy is relative to bcc Ba, fcc Cu and fcc Al.", "Our list of phases has no other structure of this formula, so none was compared."], "structure": {"cell": {"a": 4.387, "c": 11.426}, "sites": [["Ba", "2a", 0, 0, 0], ["Cu", "2a", 0, 0, 0.3739], ["Al", "2a", 0, 0, 0.614], ["Al", "4b", 0, 0.5, 0.2574]], "relaxed_in": "r²SCAN", "before_relaxation": {"source": "a calculated one from the Open Quantum Materials Database", "space_group": "I4mm", "cell": {"a": 4.432, "c": 11.278}, "sites": [["Ba", "2a", 0, 0, 0], ["Cu", "2a", 0, 0, 0.371], ["Al", "2a", 0, 0, 0.6091], ["Al", "4b", 0, 0.5, 0.255]]}}, "values": {"formation_energy_eV_per_atom": -0.238, "energy_above_hull_meV_per_atom": 78, "cohesive_energy_eV_per_atom": 3.58, "band_gap_eV": 0.0, "states_at_fermi_level_per_eV_per_atom": 0.42, "unenhanced_sommerfeld_coefficient_mJ_per_K2_per_mol_of_atoms": 0.99, "density_g_per_cm3": 4.26, "volume_Å3_per_atom": 21.98, "magnetic_order": "none", "dimensions_of_bonding": 3, "is_polar": true, "nearest_neighbours_Å": {"Cu–Al": 2.57, "Al–Al": 2.74, "Ba–Al": 3.36}, "neighbours": {"Ba": "12 Al (4 at 3.36, 4 at 3.53 and 4 at 3.67 Å) and 4 Cu at 3.42 Å", "Cu": "5 Al (4 at 2.57 and 1 at 2.74 Å) and 4 Ba at 3.42 Å", "Al1": "4 Al at 2.74 Å, 1 Cu at 2.74 Å and 4 Ba at 3.36 Å", "Al2": "2 Cu at 2.57 Å, 6 Al (2 at 2.74 and 4 at 3.10 Å) and 4 Ba (2 at 3.53 and 2 at 3.67 Å) [distorted cuboctahedron]"}, "lowest_mixture_of_other_formulas": [{"formula": "BaCu2Al3", "space_group": "Cmcm", "share_of_atoms": 0.6, "formation_energy_eV_per_atom": -0.336, "structure_is_from": "OQMD"}, {"formula": "BaAl4", "space_group": "I4/mmm", "share_of_atoms": 0.261, "formation_energy_eV_per_atom": -0.28, "structure_is_from": "the Materials Project"}, {"formula": "Ba21Al40", "space_group": "P31m", "share_of_atoms": 0.139, "formation_energy_eV_per_atom": -0.298, "structure_is_from": "the Materials Project"}], "energy_above_that_mixture_meV_per_atom": 78}, "notes_on_the_results": {"notes": ["No moments survive from a start with parallel spins."]}, "run_times": {"relaxation_and_ground_state": ["The learned potential PET-MAD, first guess at the structure, which DFT may not use (5 atoms): 12 s on 4 vCPUs (AMD EPYC).", "r²SCAN single point, 4 runs (5 atoms): from 7 s (75 k-points, spin-polarised) to 19 s (864 k-points) on 4 vCPUs (Intel Xeon), summing to 47 s.", "r²SCAN relaxation (5 atoms, 400 k-points, 5 steps): 16 s on 4 vCPUs (Intel Xeon).", "r²SCAN relaxation (5 atoms, 864 k-points, 5 steps): 14 s on 16 vCPUs (Intel Xeon).", "r²SCAN single point with band energies (5 atoms, 400 k-points, bands at 184 k-points): 28 s on 4 vCPUs (Intel Xeon).", "Together these used 11 vCPU-minutes."]}}